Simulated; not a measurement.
{"formula": "Zn2MnO3", "space_group": "Cc", "property": "lattice thermal conductivity", "of": {"temperature_K": 600}, "method": {"name": "the phonons' Boltzmann equation with three-phonon, four-phonon and isotope scattering but none by spins, and wave-like tunnelling between branches, on forces from r²SCAN+U", "program": "The DFT code, phono3py 4.13 and FourPhonon 1.3, with our own scripts for the force constants", "known_error": "In our tests near 300 K, some in PBEsol, crystals that were too anharmonic for this method or had imaginary modes came out at 0.3 to 4 times the measured value."}, "notes": ["The forces are those of the antiferromagnetic state that was calculated, at 0 K. Heat that the spins carry is left out, and so is their scattering of phonons. That scattering would lower the lattice's part, above all where the spins are disordered. In our test at 300 K, MnF₂, MnO and MnTe, and NiO and Fe₂O₃ with a U, came out at 0.7 to 1.4 times their measured conductivities, but Cr₂O₃ at 3.4 times.", "An element's sites are numbered in the order in which the structure lists them.", "Wavevectors q are in the reciprocal axes of the conventional cell. After ≡ comes the shortest equivalent one.", "The remaining notes are on the crystal's structure and ground state.", "In our tests on oxides of divalent Mn or Ni, the gap in r²SCAN with a U was mostly too narrow, by up to 1.8 eV.", "r²SCAN+U can choose the wrong magnetic order, or give one to a crystal that really has none."], "caution": "Some of these results are doubtful; see the notes after them.", "structure": {"cell": {"a": 5.656, "b": 9.817, "c": 5.626, "beta": 109.21}, "sites": [["Zn", "4a", 0.0001, 0.0839, -0.0004], ["Zn", "4a", 0, 0.247, 0.5], ["Mn", "4a", 0.0005, 0.4172, 0.9979], ["O", "4a", 0.115, 0.0819, 0.371], ["O", "4a", 0.13, 0.2447, 0.8721], ["O", "4a", 0.1317, 0.4099, 0.3817]], "relaxed_in": "r²SCAN+U (U = 1.7 eV on Mn)", "starting_structure": "a calculated one from the Alexandria database"}, "values": {"conductivity_W_per_m_K": null}, "ground_state": {"method": "r²SCAN+U", "program": "dft", "energy_above_hull_meV_per_atom": 19, "magnetic_order": "antiferromagnetic"}, "notes_on_the_results": {"notes": ["The conductivity isn't settled, since in displacements as large as thermal motion's at 600 K the cubic forces are 31.3% of the harmonic ones, and we trust force constants of the lattice at rest only up to 30%. Its phonons' widths are on average 2.2% of their frequencies. The fitted force constants give no imaginary phonon.", "The solution itself came to 10.9 W/(m K), as a mean over directions. That and the figures below may be far off, and count as no values. In our tests, crystals that were too anharmonic mostly came out at 0.4 to 0.9 times their measured conductivities, but CuI at 4 times. The force constants were fitted to the forces in 142 randomly displaced supercells, with Born charges found by perturbation theory with PBEsol+U, on the crystal as relaxed in that, with a U of 3.9 eV on Mn.", "By direction, the solution came to 10.8 W/(m K) along a, 11.1 along b and 11.2 along c, and its principal values are 10.5, 11.1 and 11.3. The lowest lies 21° from the normal to b and c.", "The heat capacity is 3.18 MJ/(m³ K). In displacements as large as classical thermal motion's, the cubic forces are 31% of the harmonic ones. The strongest bonds set that figure, which says little of a loosely held atom. Over all the modes, most of which carry little heat, the phonons' widths are on average 2.2% of their frequencies. Four-phonon collisions make 27% of the scattering of those that carry the heat.", "Half of the heat is carried by phonons below 68 cm⁻¹, and nine tenths below 155, in a spectrum that reaches 549 and whose widest gap runs from 264 to 385. Half is carried by free paths of over 30 nm, in modes that hold 1.7% of the heat capacity. Half is carried by phonons that are faster than 3.0 km/s, and half by those that live longer than 10 ps. These medians follow whichever modes still carry the heat, so more scattering can raise them.", "By frequency, 28% of the heat is carried below 50 cm⁻¹, and from there, in steps of 25 cm⁻¹, the shares are 28, 16, 10, 7, 3, 2 and 2%, with 3% above 225. By branch, counted from the lowest at each wavevector, the first 6 carry 19, 25, 23, 4, 3 and 3%, and the other 30 together 23%.", "These are the 8 modes with the largest shares of the heat on this mesh of 810 wavevectors, each with its number of equivalent wavevectors, its frequency, speed and lifetime, and their joint share: branch 3 at q = (0, 1/5, 0), ×2, 42 cm⁻¹, 6.1 km/s, 57 ps, 2.7%; branch 3 at q = (0, 1/5, 1/9), ×4, 56 cm⁻¹, 5.9 km/s, 35 ps, 2.6%; branch 3 at q = (0, 0, 1/9), ×2, 45 cm⁻¹, 6.3 km/s, 47 ps, 2.4%; branch 3 at q = (1/9, 1/5, 0), ×4, 56 cm⁻¹, 5.8 km/s, 32 ps, 2.3%; branch 3 at q = (1/9, 0, 0), ×2, 47 cm⁻¹, 6.7 km/s, 41 ps, 2.2%; branch 3 at q = (1/9, 1/5, −1/9), ×4, 67 cm⁻¹, 6.4 km/s, 23 ps, 2.0%; branch 3 at q = (1/9, 0, −1/9), ×2, 44 cm⁻¹, 5.4 km/s, 40 ps, 1.5%; branch 2 at q = (1/9, 1/5, 0), ×4, 34 cm⁻¹, 3.7 km/s, 42 ps, 1.2%. The modes nearest Γ also stand for the longer waves that the mesh misses, so their shares, and those of the lowest frequencies, depend on the mesh. The four-phonon rates are sampled at random, so the lifetime and share of a mode that is scattered mostly that way can be far off.", "It would be 40% higher without four-phonon scattering, 2% higher with one isotope of each element, and 2% lower by relaxation times, which treat every collision as resisting the flow. Tunnelling between modes gives 6% of it, or 0.64 W/(m K), which is left out of the shares of the heat above. Our own correction for the longest sound waves, which phono3py's mesh samples poorly, gives 9% of the conductivity. In grains of 100 nm, whose walls scatter every phonon, it is 7.69 W/(m K), or 70% as much. That includes 0.65 W/(m K) of tunnelling, which was calculated again with the walls' scattering added to the modes' widths. Of the heat in those grains, tunnelling aside, half is carried below 85 cm⁻¹ and nine tenths below 180, and the lowest three branches carry 55%. With tunnelling, the conductivity within such a grain is 7.76 W/(m K) along a, 7.55 along b and 7.89 along c. Tunnelling isn't calculated again for the mean values without four-phonon scattering and with one isotope of each element, but is held at 0.64 W/(m K).", "By the fitted force constants, the lowest optical mode at Γ is 83 cm⁻¹, moving the atoms mostly along a, with 57% of its kinetic energy on Zn (29% on Zn2 and 28% on Zn1), 28% on Mn and 15% on O; and the lowest mode of the waves that double the cell, at the zone-boundary point q = (1, 0, 0) ≡ (0, 1, 0), is 59 cm⁻¹, with 68% of its kinetic energy on Zn (53% on Zn2 and 15% on Zn1), 17% on O (11% on O2) and 15% on Mn. A mode can be low because its atoms are heavy, so these shares needn't show which atom is held most loosely.", "This cell is nearly made up of copies of a smaller one, whose branches it folds together, so tunnelling's share isn't settled. In our test, on structures that a learned potential relaxed and with its forces, practically pure MgO, Si and AlN in cells of 16 to 64 atoms got 11 to 25% less conductivity than in their own cells, and up to 22% of it counted as tunnelling, against under 1%. The crystal is taken as perfectly ordered, and any mixing of its elements on one kind of site, as in a solid solution, would usually lower the conductivity, and greatly if their masses differ widely.", "A separate calculation of its harmonic spectrum, by frozen waves, found no imaginary mode at its own wavevectors."]}, "run_times": {"this_property": ["Drawing of randomly displaced supercells: 2 s on 4 vCPUs (AMD EPYC).", "r²SCAN+U single point, 146 runs (spin-polarised): from 8 s (36 atoms, 12 k-points) to 75 s (60 atoms, 9 k-points) on 16 vCPUs, summing to 55 min.", "PBEsol+U single point (12 atoms, 4×4×4 k-mesh, spin-polarised): 19 s on 4 vCPUs (Intel Xeon).", "PBEsol+U single point, 2 runs (12 atoms, spin-polarised): 15 s (288 k-points) and 20 s (294 k-points) on 16 vCPUs.", "PBEsol+U relaxation (12 atoms, 5×5×5 k-mesh, spin-polarised, 4 steps): 18 s on 16 vCPUs (Intel Xeon).", "PBEsol+U single point with band energies, 2 runs (12 atoms, 294 k-points, spin-polarised): 21 s (bands at 8 k-points) and 57 s (bands at 488 k-points) on 16 vCPUs (Intel Xeon).", "PBEsol+U DFPT permittivity and Born charges with their ground state (12 atoms, 294 k-points, further k-points of its own for the field's response, spin-polarised): 4.2 min on 16 vCPUs (Intel Xeon).", "phono3py and FourPhonon, phonon Boltzmann transport with three-phonon scattering and randomly sampled four-phonon processes, after a fit of force constants to given forces (12 atoms, 810 three-phonon q-points): 7.3 min on 16 vCPUs (AMD EPYC).", "Together these used 18 vCPU-hours."]}}